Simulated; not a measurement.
{"subject": "Diffusion of one Ir adatom on Ir(111) with Co in a quarter of its top layer", "series": ["Ir adatoms on Ir(111), with a solute in a quarter of its top layer, in which the solute changes"], "substrate": "The cell has Co₄Ir₆₀ and one adatom, in 10.83 × 10.83 Å at 60°, and is 22.1 Å high. It was cut from the fcc crystal (a = 3.830 Å in PBEsol), with close-packed rows along x, and its lowest 32 atoms are held. The added element's arrangement is a chosen model, p(2×2), and wasn't compared with others, such as mixed, clustered or misfitted ones. In PBEsol the slab's moments of over 0.3 μB are all parallel. The clean slab was relaxed in each semilocal method, also from one random shake, which found nothing lower by over 0.02 eV. No other reconstruction was tried, whatever the real face does.", "method": {"PBEsol": "Plane-wave PAW in the DFT code, with a cutoff of 420 eV (the middle of a smooth one), 3 × 3 k-points centred on Γ, Gaussian smearing of 0.15 eV extrapolated to zero, and a dipole correction. Spin is collinear, with a free moment. Each site and saddle is converged to 0.03 eV/Å on DFT's own forces, and each saddle's DFT curvature along its path is negative or nearly zero, unless a doubt says otherwise. Forces had an SCF tolerance of 1e-6 eV an atom, which is looser than the default. Each energy had the default, and the program's search for lower electronic states. In a magnetic slab that search keeps the order of the slab's moments.", "r²SCAN+rVV10": "Converged in the same way at its own lattice constant (+0.1%), with a cutoff of 570 eV. Its points began at PBEsol's, and it had no search of its own for other sites or paths.", "RPBE": "Converged in the same way at its own lattice constant (+1.5%), with a cutoff of 420 eV. Its points began at PBEsol's, and it had no search of its own for other sites or paths.", "search": "The learned potential PET-OMat-S v1.0.0 and then PET-OMAD-S v1.0.0, corrected to this case's 26 PBEsol points, proposed the structures. From 9 unlike places it found 4 sites and traced 6 paths between sites, and 6 exchanges with one surface atom, of which DFT followed the lowest if it came within about 0.6 eV of the hops. Every energy here is DFT's, but which sites a saddle joins, and the stability of each point in other directions, rest on that corrected potential. An exchange that DFT didn't follow can still end far below the adatom's lowest site.", "left_out": "The energies have no zero-point or thermal part, and no spin–orbit coupling. The cell is neutral, and the surface has no defects but those named."}, "known_errors": ["No measurement on a strained, capped, alloyed or partly covered metal was compared. Against 87 measured barriers on flat faces, mostly of metals, r²SCAN+rVV10's median error is 26% (0.08 eV), more often too high than too low, which misses our mark of 20%. Between cases that share an adatom or a substrate and differ by over 0.1 eV, it has the right order in 169 of 186 pairs, with a mean error of 47% of the mean difference. The measurements have errors too, and those of different laboratories sometimes differ severalfold. On the 67 that all three have, the median errors are 25% in r²SCAN+rVV10, 26% in PBEsol and 19% in RPBE.", "Against 26 measured adsorption energies of metal atoms, nearly all on metals, r²SCAN+rVV10's median error is 26% (0.53 eV; always guessing the measured median gives 15%), and it binds too strongly in 21. That misses our mark of 10%.", "A harder search from other starts, begun on another potential, was made for 24 random cases of this sort. It changed none of 31 barriers by over 0.03 eV, and 2 more had a value in only one of the searches. Rearranged structures are only met by chance, and it met one over 0.1 eV below the usual search's lowest in 1 of those cases. In one its lowest site was 1.6 eV (20%) higher.", "In 15 random cases on flat metals, two more layers with a finer k-mesh and more vacuum changed barriers by a mean of 0.01 eV (2% of their mean size) and at most 0.03 eV, and adsorption energies by a mean of 0.04 eV (1% or less of their mean size) and at most 0.14 eV. In 1 case the larger cell gave no barrier. In one more the two cells' lowest sites were unlike structures, 2.8 eV apart.", "In 11 random cases on flat metals, a wider cell changed barriers by a mean of 0.01 eV (3% of their mean size) and at most 0.07 eV, and adsorption energies by a mean of 0.04 eV (1% of their mean size) and at most 0.11 eV. In one more the two cells' lowest sites were unlike structures, 1.1 eV apart."], "meanings": "An adsorption energy is from the clean slab and the free atom, and is negative where the atom binds. A barrier for hopping is the highest saddle on the lowest route that was found from the adatom's lowest site to a copy of it, less that site's energy. A structure counts as rearranged, and not as a site, if an atom of the slab has left its place, or if the adatom lies over 2 Å below where it would touch the slab from above (by covalent radii).", "doubts": ["Some of these results are doubtful; see the notes after them."], "energies_eV": {"barrier for hopping, in the easiest direction": {"PBEsol": 0.506, "r²SCAN+rVV10": 0.347, "RPBE": 0.354}, "adsorption energy": {"PBEsol": -6.463, "r²SCAN+rVV10": -5.755, "RPBE": -4.974}}, "agreement_between_methods": ["The barrier for hopping spans 0.159 eV among these 3 methods, or 40% of their mean size.", "The adsorption energy spans 1.489 eV among these 3 methods, or 26% of their mean size.", "They agree on the sign of each energy that more than one of them gives."], "rates_per_second": {"about": "At 25, 100, 250 and 400 °C, for crossing one copy of that saddle from the site that its barrier counts from, by transition-state theory with no tunnelling or recrossing. Every method takes PBEsol's prefactors, which treat the adatom alone, on a held slab, as a quantum harmonic oscillator. The prefactors haven't been checked against measurements, and an error of 0.1 eV in a barrier changes a rate 49-fold at 25 °C and 5.6-fold at 400 °C.", "hopping, in the easiest direction": {"prefactor": "2.5e12, 2.5e12, 2.5e12, 2.5e12 (from vibrations of 3.0, 3.2 and 4.5 THz at the site, and 3.4 and 5.0 THz across the saddle)", "PBEsol": "7.1e3, 3.7e5, 3.4e7, 4.1e8", "r²SCAN+rVV10": "3.5e6, 5.2e7, 1.2e9, 6.4e9", "RPBE": "2.6e6, 4.2e7, 9.9e8, 5.7e9", "fastest_over_slowest": "4.9e2, 1.4e2, 34, 16"}}, "routes_in_PBEsol": {"barrier for hopping, in the easiest direction": "Routes of this height span the whole plane. On the corrected potential one of them has 4 moves, of 1.4, 1.4, 1.8 and 1.8 Å, and advances by (2.7, 4.7) Å."}, "sites_and_saddles_in_PBEsol": {"lowest site": {"place": "0.2 Å from an hcp hollow (above an atom of the second layer)", "nearest_neighbours_A": "1 Co at 2.30, 2 Ir at 2.40", "height_over_the_clean_slab's_outermost_atom_A": 1.55, "most_displaced_atom_of_the_slab": "Co, by 0.29 Å", "adatom's_Bader_charge_e": -0.14, "adatom's_Hirshfeld_moment_muB_along_the_top_layer's": 0.69, "change_in_the_work_function_eV": -0.29, "atoms_around_the_adatom_A": "Ir 0.00 0.00 0.00; Co 1.44 0.83 -1.59; Ir -1.72 0.78 -1.49; Ir -0.18 -1.88 -1.49; Ir -0.13 3.03 -1.54; Ir 2.56 -1.64 -1.54; Ir -0.15 -0.09 -3.65; Ir -2.89 -1.67 -1.55"}, "saddle of the hop": {"energy_over_the_lowest_site_eV": 0.506, "place": "a bridge", "nearest_neighbours_A": "2 Ir at 2.37", "height_over_the_clean_slab's_outermost_atom_A": 1.85, "most_displaced_atom_of_the_slab": "Ir, by 0.20 Å", "adatom's_Bader_charge_e": -0.13, "adatom's_Hirshfeld_moment_muB_along_the_top_layer's": 0.43, "change_in_the_work_function_eV": -0.44, "adatom's_rough_share_of_the_motion_along_the_path": 0.93, "atoms_around_the_adatom_A": "Ir 0.00 0.00 0.00; Ir -0.88 1.26 -1.81; Ir 0.65 -1.39 -1.81; Co 2.00 1.16 -1.84; Ir -2.07 -1.19 -1.80; Ir 0.63 3.52 -1.85; Ir 3.37 -1.22 -1.85; Ir 0.63 0.36 -3.97; Co -0.74 -3.59 -1.90; Co -3.47 1.15 -1.90"}, "other site 1": {"energy_over_the_lowest_site_eV": 0.149, "place": "0.2 Å from an fcc hollow (above no atom of the second layer)", "nearest_neighbours_A": "1 Co at 2.28, 2 Ir at 2.40", "height_over_the_clean_slab's_outermost_atom_A": 1.57, "most_displaced_atom_of_the_slab": "Co, by 0.29 Å", "adatom's_Bader_charge_e": -0.15, "adatom's_Hirshfeld_moment_muB_along_the_top_layer's": 0.67, "change_in_the_work_function_eV": -0.3, "atoms_around_the_adatom_A": "Ir 0.00 0.00 0.00; Co -0.01 1.64 -1.58; Ir -1.51 -1.12 -1.49; Ir 1.51 -1.12 -1.49; Ir 2.71 1.38 -1.55; Ir -2.71 1.38 -1.55; Ir 0.00 -3.37 -1.56; Ir 1.34 0.57 -3.68; Ir -1.34 0.57 -3.68; Ir 0.00 -1.76 -3.69"}}, "clean_surface": {"work_function_eV": {"PBEsol": 5.5, "r²SCAN+rVV10": 5.46, "RPBE": 5.21}, "top_layer's_d_band_centre_from_the_Fermi_level_eV": {"PBEsol": {"Co": -1.36, "Ir": -2.11}}, "largest_Hirshfeld_moment_of_an_atom_muB": {"PBEsol": 1.51, "r²SCAN+rVV10": 2.07, "RPBE": 1.77}}, "free_atom": {"moment_muB": {"PBEsol": 3.0, "r²SCAN+rVV10": 3.0, "RPBE": 3.0}}, "notes_on_the_results": {"doubts": ["For the lowest site and other site 1, the program warned in r²SCAN+rVV10 that it couldn't confirm the electronic state as the lowest."]}, "run_times": ["r²SCAN+rVV10 relaxation of a bulk metal in the DFT code (1 atoms): 12 s on 8 vCPUs (AMD EPYC).", "r²SCAN+rVV10 relaxation of a clean slab (64 atoms): 741 s on 16 vCPUs (AMD EPYC).", "PBEsol relaxation of a bulk metal in the DFT code (1 atoms): 8 s on 8 vCPUs (AMD EPYC).", "PBEsol relaxation of a clean slab, 2 runs (64 atoms): 58 to 778 s each on 16 vCPUs (AMD EPYC).", "search for sites and paths on the learned potential PET-OMat-S v1.0.0 (65 atoms): 188 s on 8 vCPUs (AMD EPYC).", "PBEsol single points that steer the search in the DFT code, 6 runs (65 atoms): 232 to 347 s each on 16 vCPUs (AMD EPYC, Intel Xeon).", "search for sites and paths on the learned potential PET-OMAD-S v1.0.0, corrected to the DFT points so far, 4 runs (65 atoms): 101 to 250 s each on 8 vCPUs (AMD EPYC).", "PBEsol points that settle a minimum, and its search for lower states, in the DFT code, 2 runs (65 atoms): 1,622 to 1,949 s each on 16 vCPUs (AMD EPYC).", "PBEsol points that settle a saddle, and its search for lower states, in the DFT code, 2 runs (65 atoms): 1,826 to 3,211 s each on 16 vCPUs (AMD EPYC, Intel Xeon).", "PBEsol single point of a clean slab, with the search for lower states, in the DFT code (64 atoms): 733 s on 16 vCPUs (AMD EPYC).", "PBEsol states of a free atom in the DFT code (1 atoms): 30 s on 8 vCPUs (AMD EPYC).", "PBEsol single points for the adatom's vibrations in the DFT code, 2 runs (65 atoms): 375 to 445 s each on 16 vCPUs (AMD EPYC).", "r²SCAN+rVV10 single point of a clean slab, with the search for lower states, in the DFT code (64 atoms): 2,588 s on 16 vCPUs (AMD EPYC).", "r²SCAN+rVV10 states of a free atom in the DFT code (1 atoms): 242 s on 8 vCPUs (AMD EPYC).", "r²SCAN+rVV10 points that settle a minimum, and its search for lower states, in the DFT code, 2 runs (65 atoms): 2,778 to 4,425 s each on 16 vCPUs (AMD EPYC).", "r²SCAN+rVV10 points that settle a saddle, and its search for lower states, in the DFT code (65 atoms): 10,901 s on 16 vCPUs (Intel Xeon).", "RPBE relaxation of a bulk metal in the DFT code (1 atoms): 9 s on 8 vCPUs (AMD EPYC).", "RPBE relaxation of a clean slab, 2 runs (64 atoms): 49 to 1,000 s each on 16 vCPUs (AMD EPYC).", "RPBE single point of a clean slab, with the search for lower states, in the DFT code (64 atoms): 1,327 s on 16 vCPUs (AMD EPYC).", "RPBE states of a free atom in the DFT code (1 atoms): 49 s on 8 vCPUs (AMD EPYC).", "RPBE points that settle a minimum, and its search for lower states, in the DFT code, 2 runs (65 atoms): 1,959 to 2,040 s each on 16 vCPUs (AMD EPYC).", "RPBE points that settle a saddle, and its search for lower states, in the DFT code (65 atoms): 1,884 s on 16 vCPUs (AMD EPYC)."]}